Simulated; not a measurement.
{"formula": "AgGeNbO5", "space_group": "C2/c", "property": "spin–orbit splittings at the band edges", "method": {"name": "r²SCAN with spin–orbit coupling", "program": "dft", "known_error": "In our tests on 11 semiconductors with no atom heavier than tellurium, r²SCAN's split-off energies were typically 5% under the measured ones (in Carrier and Wei, arXiv:cond-mat/0403409), while its gaps are usually too narrow, and its spin splittings have had only one test against measurement (Sakano et al., arXiv:1205.3005)."}, "notes": ["The bands, and so the gap, were made self-consistent with spin–orbit coupling, with no atom moved.", "The crystal has an inversion, which with time reversal keeps every level twofold, so no band's spins are split.", "Coordinates of k are in the reciprocal axes of the conventional cell.", "The remaining notes are on the crystal's structure and ground state.", "r²SCAN puts Cu's and Ag's filled d levels too high, so such a compound's gap is typically 0.8 to 1.5 eV too narrow, and can close."], "structure": {"cell": {"a": 6.872, "b": 9.044, "c": 7.458, "beta": 114.95}, "sites": [["Ag", "4e", 0, 0.3287, 0.25], ["Ge", "4e", 0, 0.6853, 0.25], ["Nb", "4a", 0, 0, 0], ["O", "4e", 0, 0.0629, 0.25], ["O", "8f", 0.0988, 0.2029, 0.6147], ["O", "8f", 0.1987, 0.4327, 0.9109]], "relaxed_in": "r²SCAN", "starting_structure": "a calculated one from the Alexandria database"}, "values": {"r²SCAN_gap_without_the_coupling_eV": 2.11, "r²SCAN_gap_with_the_coupling_eV": 2.05, "valence_top_at": "near k = (0, 0.56, 0)", "conduction_bottom_at": "Γ", "valence_spin_splitting_meV": 0, "valence_spin_splitting_coefficient_α_eV_Å": 0, "conduction_spin_splitting_meV": 0, "conduction_spin_splitting_coefficient_α_eV_Å": 0}, "ground_state": {"method": "r²SCAN", "program": "dft", "energy_above_hull_meV_per_atom": 25, "magnetic_order": "none"}, "notes_on_the_results": {"notes": ["Without the coupling, neither edge is a threefold level that lies clear of the other bands, so no split-off energy is given."]}, "run_times": {"this_property": ["r²SCAN+SOC single point with band energies (16 atoms, 45 k-points, with a search for the band edges over many further k-points): 16 s on 16 vCPUs (AMD EPYC)."]}}